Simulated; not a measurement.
{"material": "amorphous As₄₃Se₅₇", "nominal_atomic_percent": {"As": 43.0, "Se": 57.0}, "how_its_cells_were_made": "A learned potential (a NEP) cooled 6 melts of about 100 atoms (starting temperature 1200 K) at 0.7 K/ps, under 0.3 GPa, and another, PET-MAD, annealed them. VASP, in r²SCAN+rVV10 without spin, then relaxed each glass's atoms and volume at 0 K. The melts were cooled under a load, which was chosen to bring six trial glasses near their measured densities. So fast a quench leaves more disorder than a real glass has, and the composition may really crystallise or unmix.", "cell": "Number 4 of 6. One cell's values scatter about the glass's.", "atoms_in_the_cell": {"As": 44, "Se": 58}, "structure": {"method": "A learned potential's quench, last relaxed in r²SCAN+rVV10 by our DFT code.", "cubic_cell_side_angstrom": 14.312, "positions_angstrom": {"As": [[5.15, 13.63, 1.77], [0.89, 8.85, 6.53], [9.52, 2.19, 1.2], [2.2, 6.15, 9.77], [9.45, 4.71, 1.19], [7.21, 2.12, 0.29], [1.07, 12.65, 12.78], [10.52, 11.28, 11.9], [3.88, 8.43, 5.27], [5.22, 7.58, 14.21], [10.99, 6.52, 10.48], [2.66, 9.41, 1.78], [2.64, 9.63, 9.7], [8.99, 0.16, 12.71], [0.07, 1.09, 1.89], [12.81, 1.13, 6.57], [6.94, 9.47, 11.75], [11.22, 5.01, 6.85], [3.07, 4.9, 4.77], [0.46, 5.53, 13.18], [2.31, 11.81, 4.57], [11.18, 12.99, 4.77], [9.94, 1.73, 8.36], [10.84, 5.97, 4.46], [13.16, 3.73, 4.3], [6.68, 2.92, 9.2], [8.48, 13.53, 6.76], [7.37, 11.67, 0.19], [13.59, 10.71, 9.2], [4.46, 4.27, 11.84], [5.26, 5.55, 3.7], [13.11, 13.51, 13.37], [11.56, 9.31, 3.95], [1.8, 1.96, 12.83], [8.89, 8.38, 12.91], [5.12, 11.87, 9.13], [13.56, 7.73, 1.33], [5.25, 2.2, 4.93], [13.34, 13.45, 9.49], [8.55, 11.05, 8.89], [1.43, 6.32, 3.53], [3.48, 0.07, 6.82], [4.84, 5.61, 7.4], [13.98, 4.18, 11.15]], "Se": [[10.47, 13.5, 10.97], [7.17, 12.54, 10.24], [6.61, 1.21, 2.43], [0.01, 6.62, 5.44], [5.15, 14.03, 5.06], [11.46, 8.9, 1.57], [4.3, 9.8, 0.04], [6.48, 4.99, 5.75], [10.04, 11.15, 3.76], [13.27, 13.31, 1.44], [11.6, 4.32, 11.3], [7.15, 4.52, 0.51], [8.91, 2.95, 10.18], [6.34, 5.34, 9.29], [14.22, 5.71, 9.33], [4.36, 10.78, 5.36], [12.77, 6.78, 13.56], [12.58, 11.18, 13.13], [4.66, 14.22, 8.88], [0.25, 4.48, 2.51], [5.75, 2.3, 11.36], [12.97, 9.22, 7.39], [10.77, 12.78, 7.19], [5.74, 13.28, 13.74], [9.81, 6.25, 8.31], [14.05, 2.23, 14.07], [3.82, 11.26, 11.07], [0.82, 9.22, 0.22], [12.33, 1.99, 8.82], [0.32, 2.53, 5.83], [2.56, 14.25, 13.83], [11.34, 9.91, 10.11], [2.77, 3.83, 10.17], [7.53, 11.28, 6.69], [7.52, 8.93, 9.5], [9.83, 3.07, 6.36], [7.59, 7.9, 0.55], [12.35, 1.91, 2.91], [9.39, 13.06, 0.3], [1.15, 13.62, 10.53], [5.11, 8.06, 7.31], [1.74, 11.09, 8.0], [0.69, 10.05, 4.44], [3.45, 2.94, 3.42], [3.43, 3.39, 13.89], [10.65, 1.74, 13.42], [0.47, 9.42, 10.81], [2.49, 11.79, 2.16], [6.6, 11.83, 2.47], [9.09, 14.16, 4.5], [8.93, 6.27, 11.74], [9.73, 8.04, 4.89], [3.91, 2.45, 6.98], [5.53, 7.94, 3.61], [2.09, 6.95, 12.07], [0.06, 13.76, 7.35], [5.53, 7.53, 11.85], [9.01, 4.64, 3.59]]}}, "density": {"method": "The volume that VASP's r²SCAN+rVV10 gave after the learned potential's quench.", "known_error": "It was about 4% under the measured density in 32 chalcogenide glasses and films.", "g_per_cm3": 4.46}, "thermal_conductivity": {"method": "Calculated by the harmonic theory of Allen and Feldman, in r²SCAN+rVV10 without spin, by our plane-wave PAW DFT code. That relaxed the cell's atoms again at its volume, to 0.003 eV/Å, and found its force constants by perturbation theory, at 300 eV and Γ. They were interpolated to 4×4×4 wavevectors, with the long-ranged forces of the Born charges. A mode's diffusivity sums its couplings to the others by the heat flux, and we gave that sum's delta function a Gaussian's standard deviation of 0.38 meV, which is four spacings of the lower half of the modes. The modes have Bose–Einstein statistics, and the structure is frozen at every temperature. Anharmonicity, the long free paths of sound waves, any electrons' heat and a film's interfaces are left out.", "known_error": "It usually reads low, and it failed its check on changes. For about 35 chalcogenide glasses and films at room temperature, it gave a median of about 0.75 of the measured value, and 0.6 to 1.15 for eight in ten. Most bulk selenides read about 0.7, as did Ge₂Sb₂Te₅, the best-measured film, while one laboratory's films and two Te-rich glasses mostly read high. It followed the changes among bulk Ge–Ga–Se glasses, but among like tellurides it did worse than assuming none. Other temperatures are unchecked, and many such glasses soften or crystallise below 600 K.", "at_300_k_w_per_m_k": 0.166, "along_x_y_and_z_at_300_k_w_per_m_k": [0.168, 0.172, 0.158], "by_temperature_w_per_m_k": {"100 K": 0.147, "150 K": 0.158, "200 K": 0.162, "250 K": 0.165, "300 K": 0.166, "400 K": 0.167, "500 K": 0.168, "600 K": 0.168}}, "dielectric_response": {"method": "Perturbation theory in r²SCAN+rVV10 by our DFT code, on one shifted k-point, with the ions' part from the harmonic modes at Γ. One soft mode can dominate that part in a cell.", "known_error": "These weren't checked against measurements, and defect levels in a quenched cell's gap can inflate them. In 99 chalcogenide cells the electronic constant was a median 6% above that of a method in VASP, and the static one 9%. In this cell, the program warned that the k-points may be too few for this response.", "electronic_dielectric_constant": 8.55, "static_dielectric_constant": 15.5, "mean_born_charges_e": {"As": 1.6, "Se": -1.21}}, "run_times": ["r²SCAN+rVV10 relaxation, perturbation theory with a field and Allen–Feldman sums in our DFT code (102 atoms): 1,136 s on 16 vCPUs (AMD EPYC)."]}